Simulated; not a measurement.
{"formula": "CaV2O(PO4)2", "space_group": "Pnma", "property": "a calculation that gave no result", "of": {"calculation": "magnetocrystalline anisotropy", "settings": {"functional": "r2SCAN", "self-consistent": false}}, "method": {"name": "magnetocrystalline anisotropy, for the crystal as relaxed in r²SCAN+U (U = 1 eV on V)", "program": "dft"}, "notes": ["The remaining notes are on the crystal's structure and ground state.", "In our tests on oxides, the gap in r²SCAN with a U missed measured ones by 0.5 eV on average, and was about as often too wide as too narrow.", "r²SCAN+U can choose the wrong magnetic order, or give one to a crystal that really has none."], "caution": "The crystal's structure or ground state is in some doubt; see the notes after the results.", "structure": {"cell": {"a": 14.141, "b": 6.485, "c": 7.335}, "sites": [["Ca", "4c", 0.2192, 0.25, 0.1137], ["V", "4a", 0, 0, 0], ["V", "4c", 0.1189, 0.25, 0.6494], ["P", "4c", 0.3095, 0.25, 0.6143], ["P", "4c", 0.4314, 0.25, 0.1391], ["O", "4c", 0.0074, 0.25, 0.505], ["O", "4c", 0.0567, 0.25, 0.8775], ["O", "4c", 0.2357, 0.25, 0.4596], ["O", "4c", 0.2486, 0.25, 0.7883], ["O", "4c", 0.4816, 0.25, 0.3271], ["O", "8d", 0.1281, 0.5549, 0.1092], ["O", "8d", 0.1347, 0.5636, 0.6294]], "relaxed_in": "r²SCAN+U (U = 1 eV on V)", "starting_structure": "a measured one from the Crystallography Open Database"}, "ground_state": {"method": "r²SCAN+U", "program": "dft", "energy_above_hull_meV_per_atom": 0, "magnetic_order": "ferromagnetic", "kind_of_order_is_decided_in_this_method": false}, "notes_on_the_results": {"notes": ["The anisotropy is not settled, since the spins' response to spin–orbit coupling comes out unstable. An unstable response may be the method's fault, or the calculated collinear order may be no minimum.", "The remaining notes are on the crystal's structure and ground state.", "The magnetic order is undecided, since the lowest states are too close to rank with confidence."]}, "run_times": {"this_calculation": ["r²SCAN single point with force-theorem magnetic anisotropy, stopped by an error, 3 runs (56 atoms, 30 k-points, spin-polarised): 2.5 to 8.0 min each on 16 vCPUs (AMD EPYC), summing to 14 min."]}}